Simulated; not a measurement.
{"formula": "Ba8ZnN2", "space_group": "C2/m", "property": "Bader charges", "method": {"name": "r²SCAN+rVV10, with Bader's analysis of the density", "program": "our DFT code", "known_error": "In our tests on over 100 crystals, our DFT code's and VASP's mean charges of an element differed by 0.01 e in the median, and by about 0.3 e at most, in perchlorates, where our DFT code's match a calculation with all the electrons."}, "notes": ["Sites are numbered by element in the order of the structure's list, and are given only where an element's atoms differ by 0.05 e or more.", "A Bader charge is not an oxidation state: in a salt it's usually smaller, and in an alloy it also counts how the atoms share the space.", "Our own script averages the atoms' charges, and gives any maximum of the density on a bond between two like atoms of a non-metal or metalloid to those atoms.", "The remaining notes are on the crystal's structure and ground state.", "r²SCAN+rVV10 can give a metal moments that are too large, or that the real one lacks, and can choose the wrong order."], "caution": "Some of these results are doubtful; see the notes after them.", "structure": {"cell": {"a": 14.442, "b": 10.966, "c": 7.287, "beta": 93.08}, "sites": [["Ba", "4i", 0.1897, 0, 0.2915], ["Ba", "4i", 0.3674, 0, 0.746], ["Ba", "8j", 0.1216, 0.185, 0.7398], ["Zn", "2a", 0, 0, 0], ["N", "4i", 0.2047, 0, 0.6337]], "relaxed_in": "r²SCAN+rVV10", "starting_structure": "a calculated one from the Alexandria database"}, "values": {"mean_charges_e": null}, "ground_state": {"method": "r²SCAN+rVV10", "program": "our DFT code", "energy_above_hull_meV_per_atom": 73, "magnetic_order": "antiferromagnetic"}, "notes_on_the_results": {"notes": ["A run for this analysis departs from the ground state's: a moment differs by 0.29 μB. So one of the two isn't converged, or they are in different states. For that reason its figures, which follow, don't count as the crystal's values.", "Bader charges, in e, as each element's mean: Ba +0.65, Zn −1.49 and N −1.87.", "Where an element's atoms differ, their charges by site are: Ba1 +0.44, Ba2 +0.79 and Ba3 +0.70.", "The atoms' regions have mean volumes, in Å³, of: Ba 58.7, Zn 56.6 and N 25.0.", "The remaining notes are on the crystal's structure and ground state.", "The crystal's relaxation moved far from the starting structure."]}, "run_times": {"this_property": ["Our DFT code, r²SCAN+rVV10 single point with Bader charges, 2 runs (22 atoms, 96 k-points, spin-polarised): 4.4 to 17 min each on 16 vCPUs."]}}